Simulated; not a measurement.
{"conductor": "Mo (bcc)", "grain_boundary": "asymmetric 52.2° boundary (3 -4 0)/(2 -11 10) (Σ75)", "guest": "N", "series": ["One N atom in each repeat of the asymmetric 52.2° boundary (3 -4 0)/(2 -11 10) (Σ75) of Mo (bcc)"], "method_of_the_energies": "Plane-wave PAW DFT in our DFT code, at 0 K, without vibrations or spin–orbit coupling. The periodic cell has 296 atoms, and two boundaries about 16 Å apart, which an inversion makes alike. r²SCAN relaxed its atoms (to 0.015 eV/Å, on a coarser mesh, and without the program's test for saddles) and its third vector. The energies are single points on a mesh of 14 k-points in the whole zone, in a single layer along the normal, with a Gaussian smearing of 0.15 eV extrapolated to none, and with the search for lower electronic states on. Those in PBEsol and RPBE are on r²SCAN's structures, scaled evenly to each method's own bulk volume. The plane waves fade out smoothly around 540 eV in r²SCAN, 510 eV in PBEsol and 510 eV in RPBE. The segregation energy is the cost of moving the guest to the boundary from the perfect crystal, so a negative one favours the boundary. In the perfect crystal the guest has the lowest of 2 forms that r²SCAN relaxed, in holes that a learned potential proposed or in an atom's place. That cell is fixed, and has 144 sites and 64 k-points. Any of the host's atoms that are gained or lost count at the bulk's energy. The clean boundary has the same cutoffs and k-points.", "method_of_the_resistance": "Landauer transmission at zero bias between two semi-infinite perfect crystals, from plane-wave PAW DFT in our DFT code, in r²SCAN, PBEsol and LAK (the meta-GGA of Lebeda, Aschebrock and Kümmel), all on one structure. The junction's potential comes from a slab of 437 atoms, with about 15 Å or more of each crystal, k-points that span 38 Å or more, a Gaussian smearing of 0.1 eV and no search for lower electronic states. Each crystal's potential comes from a bulk run of its own. The plane waves fade out smoothly around 540 eV in r²SCAN, 510 eV in PBEsol and 570 eV in LAK. The conductance per area, G, is averaged over the electrons' energies at 300 K, with the atoms at rest, and is summed over 32 inequivalent k-points in r²SCAN, on a fixed mesh of 10×6. With G₁ and G₂ the perfect crystals' ballistic conductances, the specific resistance is 1/G − (1/G₁ + 1/G₂)/2, a formula that takes the arriving electrons' directions to be randomised. 1 fΩ m² is 10⁻¹⁵ Ω m². The junction is one boundary of the periodic cell, cut midway to the next on each side, and not relaxed again. The program's second, refined self-consistent run was left out.", "structure_found_by": "The clean boundary is the lowest that r²SCAN relaxed after a search on learned potentials. The learned potential PET-MAD relaxed one N atom in each of 250 of the boundary's holes, which gave 147 unlike sites that lie within 4 Å of its plane and beside a disturbed atom. This series takes that potential's three lowest, and others spread evenly over its ranks. This one was number 1 from the lowest, and r²SCAN relaxed it, with no annealing. The guests repeat with the cell.", "tests": "For three lone O and C atoms at such boundaries in Ru and Cu, finer meshes at the boundary changed the segregation energy by at most 0.025 eV (2.5%). A finer sum over k-points, with 15 Å of each crystal in place of 11, changed the added resistance by at most 3% of itself. Thicker grains weren't tested with a guest. Without one, grains about 1.7 times as thick changed the resistance by 7% in MoSi2, by 4% in Cu and by under 2% in seven other conductors. On 15 ordered grain boundaries in 11 conductors, 25 Å of each crystal in the slab changed the resistance by at most 0.5%. As a second code, SIESTA with TBtrans repeated 21 of our smaller general boundaries and faults in PBEsol, on the same structures and by the same formula. Of those, 9 had guests, and all were drawn at random. Our DFT code's whole resistance differed from SIESTA's by a median 0.9%, and by at most 19%.", "lab_check": "We found no usable measurement of what a known amount of an impurity adds to a boundary's resistance. On elemental metals' clean boundaries this method missed its lab check, as in earlier studies, since real polycrystals resisted up to several times as much. These energies haven't been compared with measurements.", "geometry": {"chosen": "At random, from the boundaries with unlike planes on the two sides that fit a small periodic cell, are turned by over 15° and lie over 10° from a symmetric one, leaving out those near Σ3 to Σ11. It stands for a general boundary, but isn't a draw from a real film's.", "lower grain": {"plane": "(3 -4 0)", "along_x": "[0 0 -1]"}, "upper grain": {"plane": "(2 -11 10)", "along_x": "[-1 -2 -2]"}, "disorientation_deg": 52.2, "that_smallest_equivalent_rotation's_axis_from_the_boundary's_normal_deg": 90, "sigma": 75, "largest_strain_of_either_grain_in_the_plane_percent": 0.0, "r²SCAN_lattice_constants_A": [3.151, 3.151, 3.151]}, "guests_per_nm2": 0.67, "segregation_energy_eV": {"r²SCAN": -2.12, "PBEsol": -2.12, "RPBE": -1.94}, "resistance": {"r²SCAN": {"specific_resistance_fOhm_m2": 0.969, "conductance_per_fOhm_m2": 0.5501, "perfect_crystal's_ballistic_conductance_per_fOhm_m2": {"lower grain": 1.19, "upper grain": 1.17}, "percent_of_channels_reflected": {"lower grain": 53.6, "upper grain": 52.9}, "percent_that_must_reflect_for_want_of_a_channel_at_the_same_wavevector_of_this_cell": {"lower grain": 6.0, "upper grain": 4.0}, "change_in_the_resistance_on_every_other_k_point_percent": -1.0}, "PBEsol": {"specific_resistance_fOhm_m2": 0.929, "conductance_per_fOhm_m2": 0.5708, "perfect_crystal's_ballistic_conductance_per_fOhm_m2": {"lower grain": 1.22, "upper grain": 1.21}, "percent_of_channels_reflected": {"lower grain": 53.4, "upper grain": 52.7}, "percent_that_must_reflect_for_want_of_a_channel_at_the_same_wavevector_of_this_cell": {"lower grain": 5.0, "upper grain": 4.0}, "change_in_the_resistance_on_every_other_k_point_percent": -0.3}, "LAK": {"specific_resistance_fOhm_m2": 1.02, "conductance_per_fOhm_m2": 0.5257, "perfect_crystal's_ballistic_conductance_per_fOhm_m2": {"lower grain": 1.15, "upper grain": 1.13}, "percent_of_channels_reflected": {"lower grain": 54.1, "upper grain": 53.4}, "percent_that_must_reflect_for_want_of_a_channel_at_the_same_wavevector_of_this_cell": {"lower grain": 6.0, "upper grain": 4.0}, "change_in_the_resistance_on_every_other_k_point_percent": -0.9}}, "its_range_across_methods_as_percent_of_their_mean": 9.5, "resistivity_that_one_such_boundary_across_a_line_every_10_nm_would_add_uOhm_cm": {"r²SCAN": 9.69, "PBEsol": 9.29, "LAK": 10.2}, "the_clean_boundary": {"r²SCAN_energy_J_m2": 2.03, "specific_resistance_fOhm_m2": {"r²SCAN": 0.945, "PBEsol": 0.906, "LAK": 0.999}}, "added_resistance": {"fOhm_m2": {"r²SCAN": 0.024, "PBEsol": 0.023, "LAK": 0.024}, "as_percent_of_the_clean": {"r²SCAN": 2.6, "PBEsol": 2.6, "LAK": 2.4}, "agreement": "Every method has the resistance rise.", "fOhm_m2_on_every_other_k_point": {"r²SCAN": 0.018, "PBEsol": 0.021, "LAK": 0.017}}, "the_boundary": {"about": "In r²SCAN, against the perfect crystal with as many atoms. An atom is disturbed if its dozen or so nearest neighbours lie, as a root mean square, over 0.27 Å from their places on either side. Those counts, the distances and the holes are of the host's atoms alone. A guest's neighbours reach to 1.25 times its shortest bond to another element, allowing for the atoms' sizes.", "guests": [{"height_over_the_boundary's_plane_A": -0.2, "neighbours_A": [["Mo", 2.09], ["Mo", 2.1], ["Mo", 2.1], ["Mo", 2.14], ["Mo", 2.16], ["Mo", 2.2]], "Voronoi_volume_A3": 9.9, "Bader_charge_e": -1.55}], "the_guest_in_the_bulk": {"sort": "an added atom", "neighbours_A": [["Mo", 1.94], ["Mo", 1.94], ["Mo", 2.18], ["Mo", 2.18], ["Mo", 2.18], ["Mo", 2.18]], "Voronoi_volume_A3": 9.2, "Bader_charge_e": -1.55}, "farthest_that_a_host_atom_moved_A": 0.35, "with_the_guests": {"repeat's_area_A2": 148.9, "excess_volume_A3_per_A2": 0.25, "disturbed_atoms_per_nm2": 31.6, "thickness_of_their_layer_A": 5.3, "change_in_pairs_within_3.8_A_per_nm2": {"Mo–Mo": -7.4}, "shortest_distances_A": {"Mo–Mo": {"here": 2.39, "in_the_bulk": 2.73}}, "roomiest_hole's_distance_to_its_atoms_A": {"here": 2.23, "in_the_bulk": 1.76}}, "clean": {"repeat's_area_A2": 148.9, "excess_volume_A3_per_A2": 0.23, "disturbed_atoms_per_nm2": 31.6, "thickness_of_their_layer_A": 5.2, "change_in_pairs_within_3.8_A_per_nm2": {"Mo–Mo": -7.4}, "shortest_distances_A": {"Mo–Mo": {"here": 2.39, "in_the_bulk": 2.73}}, "roomiest_hole's_distance_to_its_atoms_A": {"here": 2.23, "in_the_bulk": 1.76}}}, "structure": {"repeat_in_the_plane_A": [[9.4523, 0.0, 0.0], [-3.1508, 15.7539, 0.0]], "lower_crystal": {"fills_the_heights_below_A": -0.158, "vectors_A": [[-3.1508, 0.0, 0.0], [0.0, -15.7539, 0.0], [1.5754, -2.2055, 0.3151]], "atoms_A": [["Mo", 4.726, 7.877, 0.0]]}, "atoms_between_A": [["Mo", 4.727, 7.88, -0.004], ["Mo", -1.575, 7.877, 0.0], ["Mo", 1.574, 7.874, 0.004], ["Mo", 3.181, 5.674, 0.296], ["Mo", 6.33, 5.672, 0.297], ["Mo", 0.031, 5.672, 0.305], ["Mo", 1.616, 3.462, 0.601], ["Mo", 4.767, 3.465, 0.605], ["Mo", 7.917, 3.461, 0.609], ["Mo", 3.169, 1.251, 0.923], ["Mo", 6.311, 1.253, 0.93], ["Mo", 0.012, 1.251, 0.931], ["Mo", -1.6, 14.808, 1.274], ["Mo", 4.697, 14.811, 1.279], ["Mo", 1.548, 14.812, 1.287], ["Mo", 6.252, 12.619, 1.593], ["Mo", -0.05, 12.626, 1.596], ["Mo", 3.099, 12.615, 1.611], ["Mo", -1.625, 10.402, 1.891], ["Mo", 4.681, 10.407, 1.906], ["Mo", 1.532, 10.401, 1.91], ["Mo", 0.006, 8.177, 2.204], ["Mo", 6.29, 8.177, 2.206], ["Mo", 3.155, 8.175, 2.214], ["Mo", 7.923, 5.979, 2.518], ["Mo", 4.767, 5.991, 2.519], ["Mo", 1.621, 5.97, 2.527], ["Mo", 3.218, 3.808, 2.783], ["Mo", 6.369, 3.812, 2.792], ["Mo", 0.066, 3.798, 2.799], ["Mo", 1.623, 1.564, 3.08], ["Mo", 4.774, 1.567, 3.097], ["Mo", 7.912, 1.555, 3.11], ["Mo", 6.248, 15.114, 3.499], ["Mo", -0.045, 15.114, 3.544], ["Mo", 3.081, 15.12, 3.557], ["Mo", -1.665, 12.945, 3.801], ["Mo", 4.63, 12.975, 3.821], ["Mo", 1.467, 12.972, 3.836], ["Mo", -0.087, 10.74, 4.056], ["Mo", 6.209, 10.743, 4.069], ["Mo", 3.067, 10.689, 4.08], ["Mo", -1.604, 8.468, 4.345], ["Mo", 1.612, 8.438, 4.403], ["Mo", 4.71, 8.476, 4.427], ["Mo", 6.401, 6.254, 4.777], ["Mo", 3.243, 6.276, 4.78], ["Mo", 0.093, 6.242, 4.805], ["Mo", 4.872, 4.137, 4.995], ["Mo", 8.029, 4.114, 5.021], ["Mo", 1.726, 4.096, 5.022], ["Mo", 3.291, 1.906, 5.152], ["Mo", 0.145, 1.889, 5.153], ["Mo", 6.417, 1.925, 5.187], ["Mo", -1.768, 15.404, 5.758], ["Mo", 4.414, 15.367, 6.004], ["Mo", 2.905, 13.102, 6.023], ["Mo", 6.086, 13.307, 6.101], ["Mo", -0.242, 13.228, 6.151], ["Mo", 4.556, 11.051, 6.197], ["Mo", 1.394, 10.974, 6.201], ["Mo", -1.783, 11.061, 6.214], ["Mo", -0.089, 8.774, 6.33], ["Mo", 1.235, 15.481, 6.351], ["Mo", 6.272, 8.74, 6.474], ["Mo", 3.195, 8.731, 6.66], ["Mo", 4.966, 6.553, 7.12], ["Mo", -1.313, 6.59, 7.196], ["Mo", 8.25, 1.908, 7.211], ["Mo", 3.484, 4.299, 7.217], ["Mo", 1.813, 6.38, 7.242], ["Mo", 2.034, 1.877, 7.261], ["Mo", 0.307, 4.17, 7.261], ["Mo", 6.676, 4.422, 7.291], ["Mo", 5.138, 2.224, 7.32], ["N", 2.967, 14.696, 7.377], ["Mo", 1.113, 8.805, 8.4], ["Mo", -1.58, 9.479, 8.433], ["Mo", 2.676, 11.069, 8.459], ["Mo", 5.25, 10.216, 8.472], ["Mo", 4.241, 13.285, 8.49], ["Mo", 6.816, 12.419, 8.508], ["Mo", -0.023, 11.684, 8.515], ["Mo", -1.109, 14.698, 8.615], ["Mo", 1.438, 13.892, 8.646], ["Mo", 5.801, 15.45, 8.783], ["Mo", 6.228, 0.356, 8.926], ["Mo", 3.52, 1.043, 9.235], ["Mo", 0.764, 1.954, 9.407], ["Mo", 7.604, 2.748, 9.452], ["Mo", 2.33, 4.13, 9.547], ["Mo", 4.98, 3.415, 9.579], ["Mo", -0.282, 4.948, 9.657], ["Mo", 3.955, 6.315, 9.699], ["Mo", 6.538, 5.645, 9.707], ["Mo", 1.411, 6.982, 10.117], ["Mo", -1.18, 7.745, 10.206], ["Mo", 5.645, 8.444, 10.231], ["Mo", 3.097, 9.237, 10.408], ["Mo", 0.464, 10.026, 10.592], ["Mo", 7.29, 10.742, 10.65], ["Mo", 4.669, 11.488, 10.687], ["Mo", 2.042, 12.227, 10.772], ["Mo", -0.612, 12.953, 10.827], ["Mo", 6.224, 13.695, 10.875], ["Mo", 3.588, 14.419, 10.98], ["Mo", 0.945, 15.121, 11.116], ["Mo", 1.439, 0.103, 11.254], ["Mo", 8.226, 0.838, 11.345], ["Mo", 5.604, 1.578, 11.483], ["Mo", 2.957, 2.306, 11.608], ["Mo", 0.322, 3.067, 11.717], ["Mo", 7.147, 3.801, 11.801], ["Mo", 4.513, 4.541, 11.873], ["Mo", 1.911, 5.252, 12.001], ["Mo", -0.726, 5.987, 12.132], ["Mo", 6.117, 6.718, 12.202], ["Mo", 3.527, 7.464, 12.33], ["Mo", 0.913, 8.201, 12.486], ["Mo", -1.715, 8.939, 12.578], ["Mo", 5.146, 9.677, 12.674], ["Mo", 2.547, 10.427, 12.778], ["Mo", -0.095, 11.175, 12.891], ["Mo", 6.727, 11.913, 12.967], ["Mo", 4.114, 12.641, 13.055], ["Mo", 1.473, 13.369, 13.154], ["Mo", -1.169, 14.106, 13.25], ["Mo", 5.644, 14.83, 13.346], ["Mo", 3.008, 15.558, 13.462], ["Mo", 3.525, 0.536, 13.579], ["Mo", 0.877, 1.264, 13.678], ["Mo", 7.698, 2.0, 13.787], ["Mo", 5.071, 2.734, 13.892], ["Mo", 2.449, 3.471, 13.999], ["Mo", -0.184, 4.208, 14.106], ["Mo", 6.639, 4.943, 14.21], ["Mo", 4.033, 5.679, 14.31], ["Mo", 1.419, 6.415, 14.432], ["Mo", -1.206, 7.151, 14.541], ["Mo", 5.633, 7.893, 14.647], ["Mo", 3.03, 8.634, 14.758], ["Mo", 0.408, 9.376, 14.867], ["Mo", 7.232, 10.114, 14.974], ["Mo", 4.616, 10.852, 15.073], ["Mo", 1.997, 11.588, 15.178], ["Mo", -0.635, 12.322, 15.279], ["Mo", 6.186, 13.057, 15.383], ["Mo", 3.554, 13.788, 15.48], ["Mo", 0.919, 14.515, 15.584], ["Mo", -1.718, 15.246, 15.689]], "upper_crystal": {"fills_the_heights_above_A": 15.742, "vectors_A": [[-9.4523, 0.0, 0.0], [3.1508, -15.7539, 0.0], [-2.6256, 0.7352, 0.105]], "atoms_A": [["Mo", 1.432, -0.508, 15.689]]}}, "run_times": ["relaxations of the guest in the boundary's holes, on the learned potential PET-MAD (296 atoms): 1,207 s on 32 vCPUs (AMD EPYC).", "r²SCAN relaxation of the boundary with its guest, in our DFT code (296 atoms): 395 s on 32 vCPUs (AMD EPYC).", "r²SCAN single points of the grains' perfect crystals, in our DFT code, 2 runs (1 atoms): 7 to 11 s each on one H200.", "r²SCAN relaxation of the clean boundary, in our DFT code (294 atoms): 13 s on one H200.", "relaxations of the guest in the perfect crystal's holes, on the learned potential PET-MAD (145 atoms): 68 s on 32 vCPUs (AMD EPYC).", "r²SCAN relaxation of the guest in the perfect crystal, in our DFT code, 2 runs (144 to 145 atoms): 19 to 27 s each on one H200.", "r²SCAN single point of the perfect supercell, in our DFT code, 2 runs (144 atoms): 8 to 79 s each on one H200.", "r²SCAN single point of the guest in the perfect crystal, in our DFT code (145 atoms): 93 s on one H200.", "PBEsol relaxation of the bulk, in our DFT code (1 atoms): 7 s on 16 vCPUs (AMD EPYC).", "PBEsol single point of the guest in the perfect crystal, in our DFT code (145 atoms): 67 s on one H200.", "PBEsol single point of the perfect supercell, in our DFT code (144 atoms): 38 s on one H200.", "RPBE relaxation of the bulk, in our DFT code (1 atoms): 9 s on 16 vCPUs (AMD EPYC).", "RPBE single point of the guest in the perfect crystal, in our DFT code (145 atoms): 68 s on one H200.", "RPBE single point of the perfect supercell, in our DFT code (144 atoms): 38 s on one H200.", "r²SCAN single point of the bicrystal with its guests, in our DFT code (296 atoms): 176 s on one H100.", "PBEsol single point of the bicrystal with its guests, in our DFT code (296 atoms): 126 s on one H100.", "PBEsol single points of the grains' perfect crystals, in our DFT code (1 atoms): 12 s on one H200.", "RPBE single point of the bicrystal with its guests, in our DFT code (296 atoms): 106 s on one H100.", "RPBE single points of the grains' perfect crystals, in our DFT code (1 atoms): 12 s on one H200.", "r²SCAN single point of the bicrystal, in our DFT code (294 atoms): 154 s on one H200.", "PBEsol single point of the bicrystal, in our DFT code (294 atoms): 83 s on one H200.", "RPBE single point of the bicrystal, in our DFT code (294 atoms): 97 s on one H100.", "r²SCAN transmission in our DFT code (437 atoms): 976 s on one H100.", "PBEsol transmission in our DFT code (437 atoms): 846 s on one H100.", "LAK transmission in our DFT code (437 atoms): 1,050 s on one H100.", "r²SCAN transmission in our DFT code (436 atoms): 521 s on one H200.", "PBEsol transmission in our DFT code (436 atoms): 451 s on one H200.", "LAK transmission in our DFT code (436 atoms): 591 s on one H200.", "r²SCAN relaxation of the boundary with its guests taken out again, in our DFT code (294 atoms): 381 s on 32 vCPUs (AMD EPYC)."]}